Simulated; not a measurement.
{"formula": "La3FeO6", "space_group": "Cmc2_1", "property": "lattice thermal conductivity", "of": {"temperature_K": 600}, "method": {"name": "the phonons' Boltzmann equation with three-phonon, four-phonon and isotope scattering but none by spins, and wave-like tunnelling between branches, on forces from r²SCAN+U", "program": "The DFT code, phono3py 4.13 and FourPhonon 1.3, with our own scripts for the force constants", "known_error": "In our test of r²SCAN near 300 K on 7 crystals with such strongly damped phonons, it was typically a factor of 1.4 from the measured value, and mostly too low. None of those was a metal or a magnet, or held hydrogen."}, "notes": ["The crystal is taken as perfectly ordered, and any mixing of its elements on one kind of site, as in a solid solution, would usually lower the conductivity, and greatly if their masses differ widely.", "The conductivity is a mean over directions, for the perfect lattice as it is at 0 K, whether or not that survives to this temperature.", "The force constants were fitted to the forces in 70 randomly displaced supercells, with Born charges found by perturbation theory with PBEsol+U, on the crystal as relaxed in that, with a U of 3.5 eV on Fe.", "The forces are those of the ferromagnetic state that was calculated, at 0 K. Heat that the spins carry is left out, and so is their scattering of phonons. That scattering would lower the lattice's part, above all where the spins are disordered. In our test at 300 K, MnF₂, MnO and MnTe, and NiO and Fe₂O₃ with a U, came out at 0.7 to 1.4 times their measured conductivities, but Cr₂O₃ at 3.4 times.", "The strongest bonds set the cubic forces' share, which says little of a loosely held atom.", "The carriers' medians are weighted by the heat that each mode carries, and that of the free path needn't be the product of the other two. These medians follow whichever modes still carry the heat, so more scattering can raise them.", "Branches are counted from the lowest at each wavevector.", "The phonons' mesh has 270 wavevectors, and a listed mode's share of the heat is that of all its equivalent wavevectors together. The modes nearest Γ also stand for the longer waves that the mesh misses, so their shares, and those of the lowest frequencies, depend on the mesh.", "Tunnelling between branches is in the conductivity, and is left out of the shares of the heat and of the medians.", "The grains' walls are taken to scatter every phonon. The values by axis within one grain have the bulk crystal's tunnelling.", "An element's sites are numbered in the order in which the structure lists them.", "The heat capacity and the diffusivity too are the vibrations' alone.", "Wavevectors q are in the reciprocal axes of the conventional cell. After ≡ comes the shortest equivalent one.", "The remaining notes are on the crystal's structure and ground state.", "In our tests on oxides, the gap in r²SCAN with a U missed measured ones by 0.5 eV on average, and was about as often too wide as too narrow.", "r²SCAN+U can choose the wrong magnetic order, or give one to a crystal that really has none."], "caution": "Some of these results are doubtful; see the notes after them.", "values": {"conductivity_W_per_m_K": 1.8, "conductivity_by_axis_W_per_m_K": {"a": 1.7, "b": 1.5, "c": 2.2}, "isotopically_pure_conductivity_W_per_m_K": 1.8, "conductivity_in_100_nm_grains_W_per_m_K": 1.5, "conductivity_by_axis_within_one_100_nm_grain_W_per_m_K": {"a": 1.4, "b": 1.3, "c": 1.8}, "frequency_below_which_heat_is_carried_in_100_nm_grains_cm-1": {"50%": 52, "90%": 192}, "percent_of_heat_by_the_lowest_three_branches_in_100_nm_grains": 68, "lattice_thermal_diffusivity_mm2_per_s": 0.73, "isochoric_heat_capacity_MJ_per_m3_K": 2.48, "heat_carriers": {"median_free_path_nm": 21, "median_speed_km_per_s": 2.6, "median_lifetime_ps": 5.7, "percent_of_heat_capacity_that_carries_half_the_heat": 0.4}, "frequency_below_which_heat_is_carried_cm-1": {"50%": 46, "90%": 148}, "percent_of_heat_by_frequency_cm-1": {"0 to 50": 53, "50 to 100": 30, "100 to 150": 8, "150 to 200": 2, "200 to 250": 1, "250 to 300": 1, "over 300": 5}, "percent_of_heat_by_branch": {"1": 19, "2": 33, "3": 24, "4": 5, "5": 2, "6": 1, "7 to 60": 18}, "modes_that_carry_the_most_heat": [{"branch": 3, "at": "q = (0, 0, 1/9)", "equivalent_wavevectors": 2, "frequency_cm-1": 40, "speed_km_per_s": 6.1, "lifetime_ps": 17, "percent_of_heat": 7.0}, {"branch": 2, "at": "q = (1/5, 0, 1/9)", "equivalent_wavevectors": 4, "frequency_cm-1": 30, "speed_km_per_s": 3.0, "lifetime_ps": 22, "percent_of_heat": 4.2}, {"branch": 3, "at": "q = (1/5, 0, 0)", "equivalent_wavevectors": 2, "frequency_cm-1": 39, "speed_km_per_s": 5.5, "lifetime_ps": 11, "percent_of_heat": 4.0}, {"branch": 2, "at": "q = (1/5, 1/3, 0)", "equivalent_wavevectors": 4, "frequency_cm-1": 35, "speed_km_per_s": 2.9, "lifetime_ps": 15, "percent_of_heat": 3.5}, {"branch": 3, "at": "q = (1/5, 0, 1/9)", "equivalent_wavevectors": 4, "frequency_cm-1": 53, "speed_km_per_s": 5.2, "lifetime_ps": 5.7, "percent_of_heat": 3.3}, {"branch": 2, "at": "q = (0, 0, 1/9)", "equivalent_wavevectors": 2, "frequency_cm-1": 19, "speed_km_per_s": 2.8, "lifetime_ps": 37, "percent_of_heat": 3.2}, {"branch": 3, "at": "q = (0, 1/3, 0)", "equivalent_wavevectors": 2, "frequency_cm-1": 52, "speed_km_per_s": 5.3, "lifetime_ps": 5.6, "percent_of_heat": 2.8}, {"branch": 2, "at": "q = (1/5, 1/3, 1/9)", "equivalent_wavevectors": 8, "frequency_cm-1": 39, "speed_km_per_s": 2.6, "lifetime_ps": 8.5, "percent_of_heat": 2.7}], "heat_capacity_weighted_anharmonic_linewidth_percent_of_frequency": 5.7, "cubic_forces_at_classical_thermal_displacements_percent_of_harmonic": 24, "four_phonon_percent_of_heat_carrying_phonons_scattering": 12, "tunnelling_percent_of_conductivity": 30}, "structure": {"cell": {"a": 9.403, "b": 11.831, "c": 5.713}, "sites": [["La", "4a", 0, 0.1053, 0], ["La", "8b", 0.1937, 0.393, 0.0375], ["Fe", "4a", 0, 0.3083, 0.573], ["O", "4a", 0, 0.2855, 0.2449], ["O", "4a", 0, 0.455, 0.7059], ["O", "8b", 0.1521, 0.2397, 0.7397], ["O", "8b", 0.1594, 0.0116, 0.2713]], "relaxed_in": "r²SCAN+U (U = 2.5 eV on Fe)", "starting_structure": "a calculated one from the Materials Project"}, "ground_state": {"method": "r²SCAN+U", "program": "dft", "energy_above_hull_meV_per_atom": 10, "magnetic_order": "ferromagnetic"}, "notes_on_the_results": {"notes": ["The conductivity would be 10% higher without four-phonon scattering, and unchanged in the relaxation-time approximation.", "Our own correction for the longest sound waves, which phono3py's mesh samples poorly, gives 13% of the conductivity.", "Tunnelling isn't calculated again for the mean values without four-phonon scattering, with one isotope of each element and in grains, but is held at 0.54 W/(m K).", "By the fitted force constants, the lowest optical mode at Γ is 67 cm⁻¹, with 85% of its kinetic energy on La (65% on La2 and 20% on La1); and the lowest mode of the waves that double the cell, at the zone-boundary point q = (1, 0, 0) ≡ (0, 1, 0), is 49 cm⁻¹, with 82% of its kinetic energy on La (80% on La2).", "At 600 K its phonons are strongly damped. Heat then also shifts their frequencies, which is left out, and can change the value by a third or more.", "A separate calculation of its harmonic spectrum, by frozen waves, found no imaginary mode at its own wavevectors."]}, "run_times": {"this_property": ["Drawing of randomly displaced supercells: 2 s on 4 vCPUs (Intel Xeon).", "r²SCAN+U single point, 74 runs (spin-polarised): from 16 s (80 atoms, 2 k-points) to 1.8 min (100 atoms, 2×2×2 k-mesh) on 16 vCPUs (AMD EPYC), summing to 46 min.", "PBEsol+U single point, 2 runs (20 atoms, spin-polarised): 24 s (32 k-points) and 59 s (120 k-points) on 4 vCPUs (AMD EPYC).", "PBEsol+U relaxation (20 atoms, 32 k-points, spin-polarised, 6 steps): 13 s on 16 vCPUs (AMD EPYC).", "PBEsol+U single point with band energies, 3 runs (20 atoms, 120 k-points, spin-polarised): from 18 s (bands at 6 k-points) to 38 s (bands at 58 k-points) on 16 vCPUs (AMD EPYC), summing to 88 s.", "PBEsol+U DFPT permittivity and Born charges with their ground state (20 atoms, 32 k-points, 128-point k-mesh for the field's response in a reduced basis, spin-polarised): 5.6 min on 16 vCPUs (AMD EPYC).", "phono3py and FourPhonon, phonon Boltzmann transport with three-phonon scattering and randomly sampled four-phonon processes, after a fit of force constants to given forces (20 atoms, 270 three-phonon q-points): 5.4 min on 16 vCPUs (AMD EPYC).", "Together these used 16 vCPU-hours."]}}